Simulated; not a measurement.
{"formula": "LiTaCl6", "space_group": "P-31m", "property": "band gap", "method": {"name": "HSE06, without phonons or spin–orbit coupling, but for the values that name the coupling", "program": "dft", "known_error": "We have no test on such crystals, and in our tests on other compounds of early transition metals HSE06 was usually wider than the measured gap, mostly an edge of absorption, by 0.4 to 1.0 eV."}, "notes": ["HSE06's band edges were sought on its k-mesh, at points where the ground state's bands lie at or near their edges, and where its own levels pointed to a narrower gap. So a place that symmetry doesn't fix is usually taken from those bands, and is only rough.", "The change that spin–orbit coupling makes to the gap is from HSE06 made self-consistent with it.", "Coordinates of k are in the reciprocal axes of the conventional cell."], "structure": {"cell": {"a": 6.153, "c": 6.11}, "sites": [["Li", "1a", 0, 0, 0], ["Ta", "1b", 0, 0, 0.5], ["Cl", "6k", 0.309, 0, 0.2714]], "relaxed_in": "r²SCAN+rVV10", "starting_structure": "a calculated one from the Alexandria database"}, "values": {"band_gap_eV": 3.76, "gap_type": "indirect, but nearly direct", "valence_top_at": "near k = (0.33, 0.33, 0.01)", "conduction_bottom_at": "Γ", "least_direct_gap_eV": 3.78, "least_direct_gap_at": "near k = (0.33, 0.33, 0.01)", "band_gap_with_spin_orbit_eV": 3.72, "least_direct_gap_with_spin_orbit_eV": 3.75}, "ground_state": {"method": "r²SCAN+rVV10", "program": "dft", "energy_above_hull_meV_per_atom": 37, "band_gap_eV": 2.88, "band_gap_with_spin_orbit_eV": 2.84, "magnetic_order": "none"}, "notes_on_the_results": {"notes": ["The remaining notes are on the crystal's structure and ground state.", "The crystal's relaxation began in space group C2/m with 8 atoms in the primitive cell, and ended within 0.03 Å of the higher symmetry of space group P-31m.", "The crystal lies 37 meV per atom above another structure of this formula, one from our own calculations in space group R3."]}, "run_times": {"this_property": ["HSE06 single point with band energies (8 atoms, 45 k-points, bands at 7 k-points): 7 s on 16 vCPUs (AMD EPYC).", "HSE06 single point (8 atoms, 3×3×3 k-mesh): 5 s on 16 vCPUs (Intel Xeon).", "HSE06+SOC single point (8 atoms, 3×3×3 k-mesh): 36 s on 16 vCPUs (Intel Xeon).", "Together these used 13 vCPU-minutes."]}}